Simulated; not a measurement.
{"formula": "KLiSO4", "space_group": "Pna2_1", "property": "orbital make-up of the electronic states", "method": {"name": "r²SCAN, with Löwdin's projections of the states", "program": "our DFT code", "known_error": "In our tests on 61 crystals, our DFT code and VASP agreed within 0.05 eV on a centre and 1 point on a share nine times in ten, but another choice of orbitals often changes a share by 10 to 60% of itself, and typically moves a centre by 0.1 eV, or by 0.3 for an early metal's d and 0.7 for a metal's p."}, "notes": ["Our DFT code projects the states on free atoms' orbitals, made orthogonal by Löwdin's method, and our own script averages over energy, so counts and shares are approximate.", "A shell's centre is the mean energy of the middle 80% of its filled states, over all its element's atoms, and its marks are the means around their 10% and 90% points. Its count includes its share of the bonds, so a formally empty shell has one too.", "What a shell has below the lowest energy that is counted, as in the 2s bands of N, O and F, is left out, so its count can be short.", "Energies are from the valence-band top, and states are counted down to −12 eV, or −17 for K 3p. A shell may have gaps between its marks, so its centre is a mean and needn't be a level. Weight in a distant band can pull a mark far out, and the centre too.", "The shares of the highest filled and the lowest empty state are means over any states that are degenerate with them. Those within 0.3 eV can differ, since a flatter band nearby can outweigh that state.", "The remaining notes are on the crystal's structure and ground state.", "The gap in r²SCAN is typically 20 to 30% too narrow, by our tests."], "caution": "Some of these results are doubtful; see the notes after them.", "structure": {"cell": {"a": 8.421, "b": 8.914, "c": 5.204}, "sites": [["K", "4a", 0.0029, 0.2415, 0], ["Li", "4a", 0.1928, 0.5853, -0.0052], ["S", "4a", 0.2076, 0.4206, 0.4951], ["O", "4a", 0.0327, 0.4176, 0.5082], ["O", "4a", 0.2361, 0.7818, 0.8683], ["O", "4a", 0.2603, 0.5524, 0.3432], ["O", "4a", 0.2729, 0.4315, 0.7592]], "relaxed_in": "r²SCAN", "starting_structure": "a calculated one from the Materials Project"}, "values": {"filled_shells": {"K 3p": {"electrons_per_atom": 6.0, "centre_eV": -11.09, "lower_mark_eV": -11.1, "upper_mark_eV": -11.0}, "S 3p": {"electrons_per_atom": 1.2, "centre_eV": -5.89, "lower_mark_eV": -6.1, "upper_mark_eV": -4.3}, "O 2p": {"electrons_per_atom": 5.0, "centre_eV": -2.55, "lower_mark_eV": -6.3, "upper_mark_eV": -0.2}}, "shares_within_0.3_eV_of_the_valence_band_top_percent": {"O 2p": 99, "the rest": 1}, "shares_within_0.3_eV_of_the_conduction_band_bottom_percent": {"O 2p": 2, "the rest": 98}, "shares_of_the_highest_filled_state_percent": {"O 2p": 99, "the rest": 1}, "shares_of_the_lowest_empty_state_percent": {"O 2p": 1, "the rest": 99}}, "ground_state": {"method": "r²SCAN", "program": "our DFT code", "energy_above_hull_meV_per_atom": 0, "magnetic_order": "none"}, "notes_on_the_results": {"notes": ["The highest energy at which K 3p holds most of the states is −10.96 eV, and the next band begins 2.15 eV above that.", "The rest of the states lies in shells that aren't named, such as most elements' outer s, or in no orbital, as between the atoms. At the conduction-band bottom it is so large that the named shells are a poor description. Most metals' empty p shells aren't projected on, so their neighbours' counts and shares take in part of that weight.", "The remaining notes are on the crystal's structure and ground state.", "The crystal's relaxation moved far from the starting structure."]}, "run_times": {"this_property": ["Our DFT code, r²SCAN single point with density of states (28 atoms, 45 k-points, 539-point k-mesh for the density of states): 54 s on 16 vCPUs (AMD EPYC)."]}}